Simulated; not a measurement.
{"formula": "PbSO4", "space_group": "Pnma", "property": "refractive index and optical absorption", "method": {"name": "r²SCAN with spin–orbit coupling, by independent particles, with the shift that would give HSE06's gap without the coupling, and without excitons, local fields or phonons", "program": "dft", "known_error": "In our tests it missed 15 measured gaps of compounds of Tl, Pb or Bi by 0.4 eV on average, mostly too low, and eight refractive indices were 4% too high."}, "notes": ["Each transition is smeared by 0.1 eV, which limits how well an onset is placed.", "Local fields would lower the index and the absorption most for light polarised perpendicular to its layers. In our tests on four layered semiconductors, that index less the one within the layers was 0.2 to 0.6 too high, so a large birefringence may be half the real one, and a small one many times too small or of the wrong sign.", "The remaining notes are on the crystal's structure and ground state.", "The gap in r²SCAN is typically 20 to 30% too narrow, by our tests.", "With spin–orbit coupling a gap in r²SCAN is usually too narrow, so it needn't be nearer the real one than the gap without."], "caution": "The crystal's structure or ground state is in some doubt; see the notes after the results.", "values": {"refractive_index_at_long_wavelengths": 1.85, "electronic_permittivity": 3.42, "refractive_index_at_589_nm": 1.88, "refractive_index_at_589_nm_by_polarisation": {"along a": 1.88, "along b": 1.89, "along c": 1.88}, "birefringence_at_long_wavelengths": 0.008, "birefringence_at_589_nm": 0.009, "abbe_number": 35, "onset_of_direct_absorption_at_1_per_μm_eV": 5.29, "onset_above_band_gap_eV": 0.07, "onset_of_direct_absorption_at_10_per_μm_eV": 5.45, "direct_absorption_at_589_nm_per_μm": 0, "efficiency_of_an_ideal_solar_cell_0.5_μm_thick_by_direct_absorption_percent": 0.0}, "measured": ["Measured: refractive index 1.88 (anglesite, at 589 nm, birefringent).", "Measured: refractive index 1.88 (at 589 nm).", "Measured: refractive index 1.87 (anglesite, at 589 nm).", "Measured: refractive index 1.884 (anglesite, single crystal, at 589 nm, mean of the principal indices).", "Measured: refractive index 1.88 (anglesite, at 589 nm, single value).", "Measured: refractive index 1.89 (anglesite, at 589 nm).", "Measured: size of the birefringence 0.017 (anglesite, single crystal, at 589 nm, natural gem crystal).", "Measured: size of the birefringence 0.017 (anglesite, at 589 nm, gamma minus alpha)."], "structure": {"cell": {"a": 14.189, "b": 5.238, "c": 4.716}, "sites": [["Pb", "4c", 0.1005, 0.25, 0.2044], ["S", "4c", 0.3651, 0.25, 0.1637], ["O", "4c", 0.27, 0.25, 0.2838], ["O", "4c", 0.3646, 0.25, 0.8505], ["O", "8d", 0.0817, 0.5188, 0.76]], "relaxed_in": "r²SCAN", "starting_structure": "a calculated one from the Materials Project"}, "ground_state": {"method": "r²SCAN", "program": "dft", "energy_above_hull_meV_per_atom": 33, "magnetic_order": "none"}, "notes_on_the_results": {"notes": ["Every transition is moved up by 0.95 eV, which without the coupling would make the least direct gap 5.88 eV, as in HSE06. The coupling narrows r²SCAN's least direct gap by 0.59 eV, to 4.35 eV, which the shift makes 5.29 eV. It narrows r²SCAN's band gap by 0.59 eV, and the same change turns the 5.81 eV in HSE06 into 5.22 eV.", "Up to 12 eV, the mean ε₂, smoothed, has peaks of 3.3 at 6.0 eV, 4.5 at 7.9 eV, 3.6 at 9.7 eV and 3.0 at 11.6 eV.", "Without the coupling, by the same functional and shift, absorption would reach 1 per μm at 5.89 eV, which is 0.08 eV above its band gap of 5.81 eV; the index at 589 nm would be 1.85; the Abbe number would be 42.3; a film's efficiency would be 0.0%.", "The remaining notes are on the crystal's structure and ground state.", "The crystal's relaxation moved far from the starting structure.", "The crystal lies 33 meV per atom above another structure of this formula, a measured one (COD 9015524) in space group Pnma too but with its atoms arranged differently."]}, "run_times": {"this_property": ["r²SCAN single point (24 atoms, 32 k-points): 14 s on 4 vCPUs (AMD EPYC).", "r²SCAN single point (24 atoms, 120 k-points): 14 s on 16 vCPUs (AMD EPYC).", "HSE06 single point with band energies (24 atoms, 18 k-points, bands at 7 k-points): 21 s on 16 vCPUs (AMD EPYC).", "r²SCAN+SOC single point with band energies (24 atoms, 32 k-points, with a search for the band edges over many further k-points): 19 s on 16 vCPUs (AMD EPYC).", "r²SCAN+SOC single point with independent-particle optics (24 atoms, 50 k-points, 1,350-point k-mesh for the optics, 148 empty bands): 46 min on 32 vCPUs (AMD EPYC).", "r²SCAN single point with independent-particle optics (24 atoms, 50 k-points, 1,350-point k-mesh for the optics, 74 empty bands): 3.2 min on 16 vCPUs (AMD EPYC).", "r²SCAN single point with independent-particle optics (24 atoms, 50 k-points, 74 empty bands): 9.7 min on 4 vCPUs (AMD EPYC).", "Together these used 26 vCPU-hours."]}}